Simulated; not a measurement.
{"formula": "RbTlAgCl3", "space_group": "P2_1/m", "property": "band gap", "method": {"name": "HSE06, without phonons or spin–orbit coupling, but for the values that name the coupling", "program": "dft", "known_error": "In our tests on 80 compounds of Cu or Ag, HSE06 missed the measured gap by 0.35 eV on average, and was usually too narrow."}, "notes": ["HSE06's band edges were sought on its k-mesh, at points where the ground state's bands lie at or near their edges, and where its own levels pointed to a narrower gap. So a place that symmetry doesn't fix is usually taken from those bands, and is only rough.", "The change that spin–orbit coupling makes to the gap is from HSE06 made self-consistent with it.", "In our tests on five halides of Tl or Pb, HSE06's gap with the coupling was 0.4 to 1.0 eV narrower than the measured one.", "Coordinates of k are in the reciprocal axes of the conventional cell."], "values": {"band_gap_eV": 3.51, "gap_type": "indirect", "valence_top_at": "near k = (0, 0.15, 0)", "conduction_bottom_at": "zone-boundary point k = (0.5, 0, −0.5)", "least_direct_gap_eV": 3.56, "least_direct_gap_at": "zone-boundary point k = (0.5, 0, −0.5)", "band_gap_with_spin_orbit_eV": 3.44, "least_direct_gap_with_spin_orbit_eV": 3.49}, "structure": {"cell": {"a": 9.282, "b": 4.316, "c": 9.402, "beta": 92.16}, "sites": [["Rb", "2e", 0.124, 0.25, 0.191], ["Tl", "2e", 0.6464, 0.25, 0.1964], ["Ag", "2e", 0.5694, 0.25, 0.5994], ["Cl", "2e", 0.1296, 0.25, 0.8521], ["Cl", "2e", 0.3021, 0.25, 0.499], ["Cl", "2e", 0.6211, 0.25, 0.8663]], "relaxed_in": "r²SCAN+rVV10", "starting_structure": "a calculated one from the Alexandria database"}, "ground_state": {"method": "r²SCAN+rVV10", "program": "dft", "energy_above_hull_meV_per_atom": 56, "band_gap_eV": 2.8, "band_gap_with_spin_orbit_eV": 2.73, "magnetic_order": "none"}, "run_times": {"this_property": ["HSE06 single point with band energies, 2 runs (12 atoms): 13 s (12 k-points, bands at 2 k-points) and 14 s (36 k-points, bands at 4 k-points) on 16 vCPUs.", "HSE06+SOC single point with band energies (12 atoms, 12 k-points, bands at 2 k-points): 39 s on 16 vCPUs (AMD EPYC).", "Together these used 18 vCPU-minutes."]}}